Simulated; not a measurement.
{"formula": "GdCuAl", "space_group": "P-62m", "property": "plasma frequency and Fermi velocity", "method": {"name": "r²SCAN", "program": "The DFT code and BoltzTraP2 26.3.1", "known_error": "In our tests on 28 metals, its plasma frequencies missed the measured ones by 13% in the median and were mostly too high, most of all in the magnets Fe and FeSn, at 1.7 and 2.6 times the measured."}, "notes": ["BoltzTraP2 interpolated the bands from 252 irreducible k-points. The sums over the Fermi surface are at 300 K, without spin–orbit coupling. The plasma frequency is Drude's, unscreened. All electrons are taken to have one mean free path λ, which isn't calculated. Correlations that make electrons heavier are left out.", "These are the figures of the magnetic order that is given, and can change much with that order.", "The remaining notes are on the crystal's structure and ground state.", "r²SCAN can choose the wrong magnetic order in a metal."], "caution": "The crystal's structure or ground state is in some doubt; see the notes after the results.", "values": {"plasma_frequency_eV": 3.14, "rms_fermi_velocity_1e5_m_per_s": 3.67, "resistivity_times_mean_free_path_1e-16_ohm_m2": 21.0, "lowest_plasma_frequency_eV": 2.89, "highest_plasma_frequency_eV": 3.57, "resistivity_times_mean_free_path_along_best_axis_1e-16_ohm_m2": 15.6, "resistivity_times_mean_free_path_along_worst_axis_1e-16_ohm_m2": 25.3, "spin_polarisation_of_current_percent": -36}, "structure": {"cell": {"a": 6.957, "c": 4.143}, "sites": [["Gd", "3f", 0.4156, 0, 0], ["Cu", "1a", 0, 0, 0], ["Cu", "2d", "1/3", "2/3", 0.5], ["Al", "3g", 0.766, 0, 0.5]], "relaxed_in": "r²SCAN", "starting_structure": "a calculated one from the Materials Project"}, "ground_state": {"method": "r²SCAN", "program": "dft", "energy_above_hull_meV_per_atom": 0, "magnetic_order": "ferromagnetic"}, "notes_on_the_results": {"notes": ["The plasma frequency is 2.89 eV in the ab plane and 3.57 along c, with a root mean square of 3.14.", "The resistivity times λ is 25.3 × 10⁻¹⁶ Ω m² in the ab plane and 15.6 along c, with a harmonic mean of 21.0.", "The mean plasma frequency is 1.78 eV for the majority spin and 2.58 eV for the minority spin, which add in squares. In these sums the two spins have 0.28 and 0.26 states per eV and atom, with root-mean-square velocities of 2.88 and 4.36 × 10⁵ m/s. With one relaxation time, the current's spin polarisation is 36%, in favour of the minority spin.", "The remaining notes are on the crystal's structure and ground state.", "Learned potentials relaxed some other structures of this formula and put them higher, and DFT didn't calculate them, so one may still be lower."]}, "run_times": {"this_property": ["r²SCAN single point with band energies, 5 runs (9 atoms, 576 k-points, spin-polarised): from 25 s (bands at 48 k-points) to 57 s (bands at 320 k-points) on 16 vCPUs (AMD EPYC), summing to 3.6 min.", "BoltzTraP2, band interpolation and Boltzmann transport, 3 runs (9 atoms): from 5 s (11 bands, 48 irreducible k-points) to 9 s (13 bands, 252 irreducible k-points) on 4 vCPUs (AMD EPYC), summing to 20 s.", "Together these used 60 vCPU-minutes."]}}